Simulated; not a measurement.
{"formula": "PdPt2Sb2", "space_group": "R-3m", "property": "barrier to an atom's migration", "of": {"atom": "Pt", "mechanism": "vacancy", "path": "the easiest"}, "method": {"name": "a search for hops in the learned potential PET-MAD, which gave no path to be calculated in r²SCAN", "program": "UPET 0.3.1 and ASE 3.30", "known_error": "For vacancies in eight pure metals in our tests, plain r²SCAN missed measured barriers by 0.12 eV on average."}, "notes": ["Within one search, any second potential only recalculates the energies, with no atom moved, and its figures aren't given here.", "The values leave out spin–orbit coupling."], "values": {"barrier_eV": null}, "structure": {"cell": {"a": 4.031, "c": 21.258}, "sites": [["Pd", "3a", 0, 0, 0], ["Pt", "6c", 0, 0, 0.1312], ["Sb", "6c", 0, 0, 0.4079]], "relaxed_in": "r²SCAN", "starting_structure": "a calculated one from the Alexandria database"}, "ground_state": {"method": "r²SCAN", "program": "dft", "energy_above_hull_meV_per_atom": 2, "magnetic_order": "none"}, "notes_on_the_results": {"notes": ["No barrier is given, since in the learned potential PET-MAD the atoms round the vacancy rearrange too far for it to be followed from site to site. That rests on structures that the potential relaxed and DFT didn't."]}, "run_times": {"this_property": ["The learned potential PET-MAD, relaxations and nudged elastic bands for a vacancy's hops, unfinished (79 atoms): 51 s on 16 vCPUs (Intel Xeon)."]}}